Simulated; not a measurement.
{"property": "how strain changes a hop's barrier", "host": "polar orthorhombic HfO2", "formula": "HfO2", "defect": "an interstitial Ag", "symbol": "Ag_i", "method": "Plane-wave PAW DFT, in a supercell of 144 sites with one k-point away from Γ, Gaussian smearing of 0.01 eV and no symmetry, at 0 K and without vibrations, dispersion or spin–orbit coupling. The starts are the lowest form and the highest saddle of the lowest path for long-range travel that a search with elastic bands had found in r²SCAN, without strain and with an older build. r²SCAN relaxed the atoms to 0.005 eV/Å without strain, and to 0.01 at each strain of the series. The saddle, to twice those forces, came from a minimum-mode search that tested its curvature and order once but not its ends, and was mostly followed by relaxations across that mode and our own Newton steps along it. HSE06 and PBEsol each moved the atoms again, without strain. Each method has its own lattice and elastic constants, and its cutoff's middle is 570 eV in r²SCAN, 510 eV in HSE06 and 510 eV in PBEsol. Each relaxed cell was searched for lower electronic states. A strained one starts from the unstrained structure and magnetic order, so another form may come lower under strain. Dipoles come from the stress less the perfect supercell's, averaged over the defect's own symmetry. Charged formation energies have Kumagai and Oba's correction, with r²SCAN's static permittivity and its slope in the strain. Their dipoles take the band edge's own slope, in place of the program's estimated offset. A barrier is a plain difference of energies.", "known_error": "This kind missed its check against measurements. The main methods missed five measured migration volumes, all small, by 93% of their mean size on average. Only one was in a host with a gap, germanium, where r²SCAN has the right sign but over twice the size. No saddle's anisotropy was checked. A migration volume can depend on the supercell's size, mostly in oxides and Ge. In r²SCAN a larger supercell changed 13 of 77 migration volumes by over 10% and 0.5 Å³, with a median of 19% among those. Ten of them were among the 32 in oxides, and two among the five in Ge.", "definitions": "Strain and stress are positive in tension. The conventional cell's a lies along x and its b in the plane of x and y, and tensors are listed as xx, yy, zz, yz, xz and xy. The elastic dipole is minus the formation energy's slope in the strain, with the atoms' chemical potentials fixed. The relaxation volume is that energy's slope in the pressure, where 1 Å³ is 6.24 meV/GPa. It's the crystal's change of volume at a fixed number of sites. An atom's listed neighbours are only its nearest, and may leave out bonds that are over about a tenth longer. A charged defect's values depend on where its electrons go, and have the Fermi level tied to the valence band's top unless they name the conduction band. Where a strain splits either edge, dipoles and slopes take its mean. The barrier is the saddle's energy over the lowest form's, which needn't lie beside it, and leaves out the defect's formation. The migration dipole is the saddle's less the mean over the lowest form's orientations, and a positive migration volume means that pressure raises the barrier. Under biaxial strain the crystal is a film on the named plane with a free face, and under uniaxial stress a bar along the named direction with free sides, both by linear elasticity.", "notes": ["Another path's top lay within 0.15 eV of this saddle, and could come lower under strain.", "This charge needn't be the stable one at a given Fermi level.", "The series changes the barrier by more than the margin at which the search met another form. No such rival was strained, so at the larger strains this needn't be the barrier to travel.", "Without strain, one such path runs only along one line, or any equivalent one, and the search found none as low that spreads further.", "At a biaxial strain of -2% in r²SCAN, the lowest form may have changed its form, as an atom moved 0.41 Å.", "At a biaxial strain of -2% in r²SCAN, the saddle may have changed its form, as an atom moved 0.34 Å."], "host_crystal": {"space_group": "Pca2_1", "a_b_c_Å": {"r²SCAN": [5.246, 5.03, 5.059], "HSE06": [5.245, 5.034, 5.061], "PBEsol": [5.228, 5.018, 5.042]}, "volume_per_atom_Å3": {"r²SCAN": 11.12, "HSE06": 11.14, "PBEsol": 11.02}, "bulk_modulus_GPa": {"r²SCAN": 223, "HSE06": 222, "PBEsol": 222}, "elastic_constants_in_r²SCAN_GPa": {"C11": 391, "C12": 149, "C13": 112, "C22": 419, "C23": 134, "C33": 411, "C44": 98, "C55": 94, "C66": 138}, "band_gap_eV": {"r²SCAN": 4.94, "HSE06": 6.09, "PBEsol": 4.34}, "gap_under_pressure_meV_per_GPa": {"r²SCAN": 11.1, "HSE06": 8.8, "PBEsol": 11.4}}, "lowest_form": {"charge": 1, "net_spin_μB": 0, "structure_in_r²SCAN": {"point_group_within_0.1_Å": "1", "in_words": "One Ag lies between the sites, with 5 O at 2.09 to 2.36 Å and 5 Hf at 2.55 to 2.94 Å. The host's other largest moves are O by 0.43 Å, Hf by 0.36 Å and O by 0.35 Å.", "nearest_atoms_Å": ["Ag 0.00 0.00 0.00", "O 1.26 0.93 -1.39", "O -1.27 -1.55 0.73", "O -0.24 1.44 1.67", "O -1.56 1.40 -1.07", "O -0.85 -1.33 -1.75", "Hf 0.70 -0.27 2.43", "Hf 0.26 2.59 -0.48", "Hf -2.61 -0.36 -0.44", "Hf 0.17 -2.78 -0.38", "Hf 2.89 -0.34 -0.40"]}, "Bader_charges_and_volumes_in_r²SCAN": "Ag +0.53 e and 12.4 Å³; the perfect host's Hf +2.74 e and 9.8 Å³; the perfect host's O -1.37 e and 11.8 Å³", "elastic_dipole_eV": {"r²SCAN": [26.8, 23.0, 23.2, 0.3, 4.5, 1.4], "HSE06": [27.1, 23.3, 23.1, 0.9, 4.5, 1.5], "PBEsol": [24.7, 21.6, 21.6, 0.1, 4.1, 1.3]}, "relaxation_volume_Å3": {"r²SCAN": 17.6, "HSE06": 17.8, "PBEsol": 16.3}, "relaxation_volume_with_the_Fermi_level_at_the_conduction_band_Å3": {"r²SCAN": 19.3, "HSE06": 19.2, "PBEsol": 18.2}}, "saddle": {"charge": 1, "net_spin_μB": 0, "structure_in_r²SCAN": {"point_group_within_0.1_Å": "1", "in_words": "One Ag lies between the sites, with 2 O at 1.99 to 2.01 Å, 1 O at 2.19 Å, 2 Hf at 2.43 to 2.51 Å and 1 Hf at 2.81 Å. One O has 1 Ag at 2.01 Å and 3 Hf at 2.04 to 2.19 Å, and lies 0.66 Å from a site of O, which in the perfect crystal has 4 neighbours at a mean 2.18 Å. The host's other largest moves are O by 0.64 Å, Hf by 0.56 Å and Hf by 0.37 Å.", "nearest_atoms_Å": ["Ag 0.23 -0.94 0.27", "O -0.23 0.94 -0.27", "O 1.20 -2.51 1.02", "Hf -0.86 2.00 1.36", "Hf 1.40 1.87 -1.22", "O -1.84 -1.63 0.47", "Hf -1.45 -0.39 -1.51", "Hf 2.21 -0.55 1.60", "Hf -0.90 -3.29 1.32"]}, "Bader_charges_and_volumes_in_r²SCAN": "Ag +0.50 e and 14.1 Å³; O -1.26 e and 9.9 Å³", "elastic_dipole_eV": {"r²SCAN": [37.0, 24.9, 23.1, -3.0, 10.6, 0.1], "HSE06": [37.5, 24.8, 23.5, -3.1, 11.3, 0.0], "PBEsol": [33.8, 21.7, 21.2, -2.6, 8.2, 0.7]}, "relaxation_volume_Å3": {"r²SCAN": 20.6, "HSE06": 21.0, "PBEsol": 18.4}, "relaxation_volume_with_the_Fermi_level_at_the_conduction_band_Å3": {"r²SCAN": 22.3, "HSE06": 22.4, "PBEsol": 20.3}}, "hop": {"largest_moves_between_its_ends": "Ag by (1.8, 0.0, -2.5) Å", "barrier_eV": {"r²SCAN": 1.25, "HSE06": 1.3, "PBEsol": 1.17}, "migration_dipole_eV": {"r²SCAN": [10.3, 1.9, -0.1, -3.0, 10.6, 0.1], "HSE06": [10.4, 1.6, 0.5, -3.1, 11.3, 0.0], "PBEsol": [9.1, 0.1, -0.3, -2.6, 8.2, 0.7]}, "migration_volume_Å3": {"r²SCAN": 3.0, "HSE06": 3.2, "PBEsol": 2.1}, "slopes_of_the_barrier": {"meV_per_%_of_biaxial_strain": {"(0 0 1)": {"r²SCAN": -122, "HSE06": -118, "PBEsol": -95}}, "meV_per_%_of_strain_under_uniaxial_stress": {"[1 0 0]": {"r²SCAN": -97, "HSE06": -99, "PBEsol": -91}}}, "classical_rates_with_an_assumed_prefactor_of_1e13_per_s": {"at_400_°C": {"log10_of_hops_per_s": {"r²SCAN": 3.7, "HSE06": 3.3, "PBEsol": 4.2}, "factor_at_1_GPa_of_pressure": {"r²SCAN": 0.72, "HSE06": 0.71, "PBEsol": 0.8}, "range_of_the_methods_in_decades": 1.0}}}, "agreement_of_the_methods": "Each of the defect's volumes and slopes has 3 methods. Of the 7 that aren't close to zero, they agree on every sign, and their range is a median 10% of the largest size.", "series_in_r²SCAN": {"hydrostatic_pressure": {"volume_change_%": [-1.5, 0.0, 1.5], "pressure_GPa": [3.49, 0.0, -3.19], "lowest_form": {"mean_distance_from_Ag_to_its_3_nearest_O_Å": [2.139, 2.147, 2.158]}, "saddle": {"mean_distance_from_Ag_to_its_3_nearest_O_Å": [2.05, 2.064, 2.081]}, "barrier_eV": [1.305, 1.245, 1.18]}, "biaxial_strain_on_(0 0 1)": {"strain_%": [-2.0, -1.0, 0.0, 1.0, 2.0], "stress_GPa": [-10.48, -5.03, 0.0, 4.53, 8.4], "volume_change_per_unit_strain": 1.4, "lowest_form": {"mean_distance_from_Ag_to_its_3_nearest_O_Å": [2.127, 2.136, 2.147, 2.16, 2.178]}, "saddle": {"mean_distance_from_Ag_to_its_3_nearest_O_Å": [2.032, 2.043, 2.064, 2.089, 2.115]}, "barrier_eV": [1.556, 1.377, 1.245, 1.124, 1.018]}, "uniaxial_stress_along_[1 0 0]": {"strain_%": [-1.0, 0.0, 1.0], "stress_GPa": [-3.38, 0.0, 3.15], "volume_change_per_unit_strain": 0.52, "lowest_form": {"mean_distance_from_Ag_to_its_3_nearest_O_Å": [2.146, 2.147, 2.15]}, "saddle": {"mean_distance_from_Ag_to_its_3_nearest_O_Å": [2.055, 2.064, 2.073]}, "barrier_eV": [1.342, 1.245, 1.148]}}, "run_times": ["r²SCAN relaxation and search for lower states of the perfect supercell, in the DFT code (144 atoms): 171 s on 16 vCPUs (AMD EPYC).", "r²SCAN relaxation and search for lower states, in the DFT code (145 atoms): 285 s on 16 vCPUs (Intel Xeon).", "r²SCAN relaxations and searches for lower states under strain of the perfect supercell, in the DFT code, 3 runs (144 atoms): 252 to 462 s each on 16 vCPUs (AMD EPYC).", "r²SCAN relaxations and searches for lower states under strain, in the DFT code (145 atoms): 1,297 s on 16 vCPUs (Intel Xeon).", "r²SCAN saddle search and search for lower states, in the DFT code (145 atoms): 638 s on 16 vCPUs (AMD EPYC).", "r²SCAN saddle searches and searches for lower states under strain, in the DFT code (145 atoms): 3,979 s on 16 vCPUs (Intel Xeon).", "HSE06 relaxation and search for lower states of the perfect supercell, in the DFT code (144 atoms): 43 s on one H200.", "HSE06 relaxation and search for lower states, in the DFT code (145 atoms): 37 s on one H200.", "HSE06 saddle search and search for lower states, in the DFT code (145 atoms): 45 s on one H200.", "PBEsol relaxation and search for lower states of the perfect supercell, in the DFT code (144 atoms): 105 s on 8 vCPUs (AMD EPYC).", "PBEsol relaxation and search for lower states, in the DFT code (145 atoms): 154 s on 8 vCPUs (AMD EPYC).", "PBEsol saddle search and search for lower states, in the DFT code (145 atoms): 259 s on 8 vCPUs (AMD EPYC)."]}